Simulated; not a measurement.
{"formula": "MgSiAsP", "space_group": "Cc", "property": "effective masses", "method": {"name": "r²SCAN without spin–orbit coupling or phonons, as the bare bands' conductivity masses, averaged over each edge's carriers at 300 K", "program": "The DFT code and BoltzTraP2 26.3.1", "known_error": "In our tests against HSE06 with spin–orbit coupling, r²SCAN's mean masses were 8% off for the electrons of 12 semiconductors and 13% off for the holes of nine, which were mostly too light."}, "notes": ["A carrier's mass is the harmonic mean over directions.", "The distance to the next band is the least at one k-point, among the states within 0.1 eV of the edge.", "The remaining notes are on the crystal's structure and ground state.", "The gap in r²SCAN is typically 20 to 30% too narrow, by our tests."], "structure": {"cell": {"a": 8.232, "b": 8.231, "c": 6.595, "beta": 127.79}, "sites": [["Mg", "4a", 0, 0.1316, 0], ["Si", "4a", 0.0119, 0.3803, 0.4997], ["As", "4a", 0.152, 0.1431, 0.7497], ["P", "4a", 0.1127, 0.3967, 0.2502]], "relaxed_in": "r²SCAN", "starting_structure": "a calculated one from the Open Quantum Materials Database"}, "values": {"electron_mass_mₑ": 0.36, "electron_masses_by_direction_mₑ": {"at 2° from a": 0.35, "along b": 0.35, "at 2° from the normal to the ab plane": 0.4}, "electron_density_of_states_mass_mₑ": 0.36, "effective_density_of_conduction_states_at_300_K_per_cm3": 5.3e+18, "conduction_bottom_at": "Γ", "distance_to_the_next_conduction_band_eV": 1.06, "hole_mass_mₑ": 0.47, "hole_masses_by_direction_mₑ": {"at 17° from the normal to the ab plane": 0.31, "along b": 0.62, "at 17° from a": 0.65}, "hole_density_of_states_mass_mₑ": 0.46, "effective_density_of_valence_states_at_300_K_per_cm3": 7.8e+18, "valence_top_at": "Γ", "distance_to_the_next_valence_band_eV": 0.22}, "ground_state": {"method": "r²SCAN", "program": "dft", "energy_above_hull_meV_per_atom": 2, "magnetic_order": "none"}, "run_times": {"this_property": ["r²SCAN single point with band energies (8 atoms, 60 k-points, bands at 88 k-points): 14 s on 4 vCPUs (AMD EPYC).", "r²SCAN single point with band energies, 4 runs (8 atoms, 60 k-points): from 13 s (bands at 290 k-points) to 18 s (bands at 269 k-points) on 16 vCPUs, summing to 60 s.", "BoltzTraP2, band interpolation and Boltzmann transport (8 atoms, 4 bands, 619 irreducible k-points): 8 s on 4 vCPUs (AMD EPYC).", "Together these used 17 vCPU-minutes."]}}